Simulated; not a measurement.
{"formula": "Sr3GeO5", "space_group": "P4/ncc", "property": "point defect", "of": {"defect": "F on O's site", "site": ["O", "4c", 0.25, 0.25, 0.2079]}, "method": {"name": "r²SCAN supercell at one k-point, searched from several starting structures in PBEsol, corrected for its size, and set against HSE06's band edges", "program": "VASP 6.6.1, with our DFT code for the band edges and the permittivity, and pydefect 0.10.1 for the correction"}, "notes": ["Charges from +1 to −1 were calculated, in a supercell of 72 atoms whose images lie 10.0 Å apart. There, at one mean-value k-point, away from Γ, VASP relaxed twelve defect structures with PBEsol, and then, with r²SCAN, the best at each charge that the defect held. A relaxation stops, often at its first step in the second functional, once it is predicted to gain under 4 meV more in the first or 8 meV in the second, and that gain is counted. One that runs out of steps may have up to 50 meV left. The size correction (after Kumagai and Oba) uses a static permittivity of 11.0 to 14.0 by axis. Of two sites it is on the one that is lowest at a charge of +1, by 1.92 eV in PBEsol. Its other charges were started only there, and on another site its levels may differ.", "The remaining notes are on the crystal's structure and ground state.", "The gap in r²SCAN is typically 20 to 30% too narrow, by our tests."], "caution": "Some of these results are doubtful; see the notes after them.", "values": {"host_band_gap_eV": 4.62, "stable_charges": null, "transition_levels": [{"charges": "+1/0", "above_valence_band_eV": null, "below_conduction_band_eV": null}, {"charges": "0/-1", "above_valence_band_eV": null, "below_conduction_band_eV": null}], "formation_energy_with_fermi_level_at_valence_band_top_eV": {"+1": -2.9, "0": null, "-1": 5.48}, "formation_energy_with_fermi_level_in_mid_gap_eV": -0.59, "growth_for_these_energies": {"favours_the_defect": "most", "chemical_potentials_from_elements_at_0_K_eV": {"F": -5.21, "O": -3.66}, "in_equilibrium_with": ["the phases into which the crystal would decompose, in its place", "elemental Ge", "solid Sr₂GeO₄ from the Materials Project", "solid SrF₂ from the Materials Project"]}, "unpaired_electrons": {"+1": 0, "0": 1, "-1": 0}}, "structure": {"origin_choice": 2, "cell": {"a": 7.073, "c": 11.117}, "sites": [["Sr", "4c", 0.25, 0.25, -0.0114], ["Sr", "8f", 0.0559, 0.9441, 0.25], ["Ge", "4b", 0.75, 0.25, 0], ["O", "4c", 0.25, 0.25, 0.2079], ["O", "16g", 0.163, 0.5755, 0.4023]], "relaxed_in": "r²SCAN", "starting_structure": "a calculated one from the Materials Project"}, "ground_state": {"method": "r²SCAN", "program": "our DFT code", "energy_above_hull_meV_per_atom": 6, "magnetic_order": "none"}, "notes_on_the_results": {"notes": ["Aligned by the mean electrostatic potential, HSE06's valence-band top lies 0.75 eV below r²SCAN's, and its conduction-band bottom 0.21 eV above r²SCAN's, whose gap is 3.67 eV with the supercell's settings. Unless it is said below, a deep level stays put while those edges move, so its depth changes by that edge's shift.", "The charges' crossing (+1/−1) lies 4.19 eV above the valence-band top.", "At a charge of +1, it has 5 Sr at 2.53 to 2.77 Å, where O had 5 Sr at 2.44 to 2.60 Å. At a charge of −1, it has 5 Sr at 2.60 to 2.98 Å and 1 O at 3.12 Å, where O had 5 Sr at 2.44 to 2.60 Å and 1 O at 3.22 Å, and 2 O atoms have moved 0.6 to 0.7 Å away from the defect's site. At a charge of 0 the defect has the localised electron. 31% of its orbital is on one Ge, with 51% in all on three O nearby. The Ge's 4 bonds to O, of 1.77 Å, lengthen by between 0.06 and 0.13 Å. The Ge moves 0.32 Å relative to those neighbours.", "These energies put the crystal 6 meV per atom above its competing phases of other formulas, which is within the functional's error, so it is taken as level with them, which narrows the chemical potentials' range or fixes them.", "The following capture's numbers are only for information, and aren't settled, since the energy of one of its two charges isn't. At a charge of 0 the defect can capture a hole from the valence-band top, which frees 3.94 eV. The atoms then move, by 5.3 amu^½ Å in mass-weighted distance, and give 2.20 eV to phonons, so the emission peaks at 1.74 eV. Of that relaxation, 0.35 eV is the correction for the cell's size, mostly for the ions' polarisation beyond it. The motion and its forces are only those within the cell. By the forces that set off that motion, the phonons' mean energy is 50 meV, and so the Huang–Rhys factor is 44. That makes the band 0.78 eV wide at half its height in the cold, and 0.90 eV at 300 K. The two states' parabolas cross 0.34 eV up, which is the classical barrier to capture without light. Any error in HSE06's gap passes into these energies.", "At a charge of −1 the extra electrons spread widely from each of the search's usual starting structures that settled in PBEsol, whose conduction band lies too low. So four distorted starting structures were relaxed again at a k-point where that band lies 0.89 eV higher. The lowest structure that kept those electrons localised was relaxed in r²SCAN at the usual k-point, and kept them there too.", "At a charge of 0 the electron is loosely trapped. In our tests such ones came out up to 1.1 eV deeper than in HSE06, so that charge's energy and levels aren't settled.", "These numbers aren't settled, and are only for information. The charges that came out stable are +1, 0 and −1. With the Fermi level at the valence-band top, the formation energy came out at 1.04 eV at a charge of 0. A localised carrier's energy is from an orbital of the distorted cell without it, and moves with its band edge from r²SCAN to HSE06. Counted from the valence-band top, the runs put the level (+1/0) at 3.94 eV and the level (0/−1) at 4.44 eV.", "F₂ and O₂ are taken as no richer than at 1000 K and 1 bar, and all else is at 0 K. With the Fermi level less than 2.90 eV above the valence-band top its energy is below zero, so it would form until it had pushed the Fermi level back.", "Only the nearest neighbours are listed, so longer bonds may be left out. HSE06 often makes so wide a gap too narrow, by a few tenths of an eV or, in the widest, by over 2 eV, so levels may lie further from one edge or both than is given, and one just inside the true gap may be missed. The edges' error also passes into the formation energies of charged states, and of those with a shallow or localised carrier.", "The remaining notes are on the crystal's structure and ground state.", "The crystal's relaxation moved far from the starting structure."], "on_the_method": {"known_error": "Twenty donors' levels were 0.15 eV from measured ones on average, but the seven deeper than 0.1 eV were 0.4 off and the worst 1.4; formation energies were 0.5 eV off for Schottky and Frenkel pairs, nearly all in halides, and a like calculation of neutral oxygen vacancies was 0.8 eV off."}}, "run_times": {"this_property": ["Our DFT code, r²SCAN single point (36 atoms, 16 k-points): 11 s on 4 vCPUs (AMD EPYC).", "Our DFT code, HSE06 single point with band energies (36 atoms, 18 k-points, bands at 1 k-point): 2.1 min on 16 vCPUs (AMD EPYC).", "Our DFT code, r²SCAN single point with band energies (36 atoms, 32 k-points, bands at 4 k-points): 17 s on 4 vCPUs (AMD EPYC).", "Our DFT code, r²SCAN DFPT Γ-point phonons, permittivity and Born charges with their ground state (36 atoms, 16 k-points, further k-points of its own for the field's response): 82 s on 16 vCPUs (AMD EPYC).", "pydefect, finite-size charge corrections, 15 runs: 2 to 4 s each on 4 vCPUs, summing to 34 s.", "Its runs, timed or not, include those on the perfect crystal, and any on an element, but not those behind its hull of competing phases."]}}